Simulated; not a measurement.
{"material": "amorphous SiO₂/largely crystalline HfO₂ with an oxide layer of 50% Al and 50% Ce, at 10.9×10¹⁴ cations/cm²", "family": "thinner and thicker dipole layers between amorphous silica and largely crystalline hafnia", "design": {"dopant": "Al", "codopant": "Ce", "share": 50, "cations": 12}, "added_cations_1e14_per_cm2": {"Al": 5.44, "Ce": 5.44}, "method": "Learned potentials made this structure. NEP89 quenched the two films, and PET-MAD relaxed them, and then, with every mass set to 25 u, melted the middle of the stack at 5000 K, held it at 3200 K for 4.5 ps, cooled it to 1400 K in 9 ps and then to 100 K, and relaxed it. r²SCAN at 500 eV (PAW, Γ point, dipole correction) then relaxed it for up to 12 steps, towards 0.12 eV/Å. Atoms tagged 0 stayed where the potentials put them, and those tagged 2 moved as one body. The undoped stacks' and crystalline oxides' values were calculated beforehand in the DFT code, with the same PAW files. A threshold shift is the vacuum step of a blank, which is the same stack with a layer of HfO₂, less this stack's. The blank's layer has as many cations as this one. What HSE06 adds to the blank is taken from a blank with eight. No cell was tested for whether bonds still join the silica to the hafnia.", "check_against_measurements": "At this dose the method failed its check. With La, Al and Y, mean shifts from the blank were 0.37 V off, where predicting no shift gives 0.29, though the three came out in the measured order. From the stack with no layer, which wasn't the check's zero, they were 0.20 V off. The measured values were interpolated or scaled from other doses, and the other elements and quantities are unchecked at this one. Measured with Al alone, in other stacks: +40 mV for each 10¹⁴/cm² (Suarez-Segovia et al., IEEE Electron Device Letters), and +0.12 V for 0.56 nm of its oxide (Zheng et al., IEEE Transactions on Electron Devices, 2022). No measured shift was compared for Ce.", "limits": "There is no silicon channel, gate metal or fixed charge, and the layer was put at the interface by hand. The potentials have no explicit long-range electrostatics. PET-MAD's energies favour large dipoles more than r²SCAN's do, so it probably exaggerates differences between layers. The slab's free faces can set its gap. The melt's height is fixed by an assumed volume for each oxide, which the added thickness mostly repeats.", "note": "This is one small glass. Its step scatters from glass to glass by 0.6 to 1.2 V, depending on the layer, so only the mean of many is a prediction. A state's shares are as the DFT code divides it among the atoms, and another division would give other shares.", "zero_of_the_shifts": "The blank only adds HfO₂ to HfO₂, which should shift nothing, yet its vacuum step lies 0.41 ± 0.05 V from that of the stack with no layer, for an unknown cause. So the zero of these shifts is unsure by about that much, and those from the blank were mostly more negative than the measured ones.", "threshold_shift_of_all_cells_V": {"mean": -0.475, "standard_error": 0.065, "cells": 122, "mean_from_the_stack_with_no_layer": -0.058}, "r2SCAN": {"vacuum_step_hafnia_less_silica_eV": -0.931, "slab_gap_eV": 1.05, "highest_filled_state_shares": {"Si": 0.0, "O": 0.96, "Hf": 0.04, "Ce": 0.0, "Al": 0.0}, "lowest_empty_state_shares": {"Si": 0.0, "O": 0.03, "Hf": 0.0, "Ce": 0.97, "Al": 0.0}, "threshold_shift_V": -0.756, "largest_force_left_eV_per_angstrom": 0.101, "dopants": {"Al": {"effective_coordination_number": 4.02, "oxygen_bond_angstrom": 1.774, "share_of_its_oxygens_on_Si": 0.36, "share_of_its_oxygens_on_Hf": 0.41}, "Ce": {"effective_coordination_number": 4.59, "oxygen_bond_angstrom": 2.202, "share_of_its_oxygens_on_Si": 0.39, "share_of_its_oxygens_on_Hf": 0.43}}, "Si_O_Si_bridges": 40, "oxygens_on_one_Si": 16, "O_O_bonds": 0}, "structure_from_the_learned_potentials": {"cell_angstrom": [10.5, 10.5, 30.0], "elements": "Si O Si O O O O O O Si O O O O Si Si O Si O Si O O O O Si O Si Si O O Si O O Si Si Si O O O Si O Si O O O Si Si Si Si O O O O O O O O O O O Si Si O O Si O O Si O O O O Hf O O O O O O O O O O O Hf Hf Hf O Hf O O O O O Hf Hf O O Hf O Hf O O O Hf O O O O Hf Hf O O Hf O O O O Hf Hf O O Hf Hf O O Hf O O Hf O O O Hf Hf O O O Hf O Hf O Hf O O O O O O O O Ce O O O O O O Al Ce Al O O Ce Ce O O Al O Al O O Ce O Al Al Ce", "tags": "111010101100101011100001100001100000100110101101111001101110001000011100111121222112111212221112212122221211222122212111211211122111122112212222111111111111111111111111111111111", "positions_angstrom": [[5.012, 2.636, 13.665], [0.049, 0.966, 10.358], [3.573, 9.911, 11.399], [9.895, 1.526, 6.213], [6.191, 3.172, 12.613], [2.95, 8.216, 5.49], [5.332, 1.287, 14.561], [3.954, 6.67, 8.915], [8.792, 3.533, 12.207], [0.752, 0.529, 11.763], [7.539, 0.433, 5.444], [5.524, 9.154, 5.416], [1.645, 7.138, 11.886], [8.316, 4.594, 7.856], [6.753, 10.322, 11.409], [4.426, 3.384, 8.738], [7.514, 1.144, 11.952], [7.24, 4.358, 9.081], [1.93, 2.71, 10.436], [0.412, 2.685, 6.756], [1.203, 8.597, 7.402], [1.874, 0.763, 8.38], [1.94, 2.366, 6.339], [7.292, 5.61, 10.105], [1.98, 7.082, 15.506], [10.326, 4.081, 6.191], [7.068, 9.426, 5.886], [8.041, 10.284, 8.485], [0.317, 2.795, 8.384], [5.868, 8.064, 9.922], [3.202, 3.147, 11.361], [9.375, 7.399, 7.436], [2.1, 6.208, 6.985], [9.219, 7.242, 5.818], [4.06, 9.236, 6.145], [2.875, 1.327, 7.19], [2.936, 6.19, 14.401], [3.12, 4.274, 8.41], [8.546, 5.795, 5.493], [9.374, 5.02, 12.557], [6.877, 9.082, 12.467], [1.636, 7.568, 6.212], [4.706, 3.968, 14.51], [5.764, 4.244, 8.385], [7.392, 3.059, 10.085], [7.456, 2.75, 11.689], [8.265, 1.59, 6.321], [4.478, 8.174, 9.138], [0.616, 6.724, 10.594], [4.456, 3.05, 10.317], [7.515, 10.112, 9.987], [0.289, 7.352, 5.286], [3.415, 0.221, 6.146], [9.966, 5.812, 11.246], [3.429, 8.921, 10.147], [9.588, 9.929, 8.15], [8.214, 5.954, 13.215], [3.201, 9.157, 12.857], [0.576, 1.608, 12.93], [7.849, 1.303, 7.9], [10.303, 8.498, 8.199], [2.657, 5.803, 8.459], [1.481, 5.892, 9.546], [7.112, 9.356, 7.518], [8.732, 4.411, 6.312], [4.313, 8.902, 7.696], [8.168, 8.371, 5.284], [1.073, 1.798, 9.403], [2.342, 0.42, 11.31], [0.022, 7.993, 9.757], [4.19, 2.051, 7.836], [7.878, 3.098, 5.82], [6.151, 7.254, 20.57], [1.047, 9.617, 17.377], [2.001, 2.187, 15.959], [7.759, 5.954, 20.944], [0.754, 4.328, 24.715], [3.085, 7.996, 16.272], [4.255, 4.328, 24.715], [0.755, 9.577, 24.715], [9.507, 1.919, 22.706], [4.284, 6.586, 21.078], [4.673, 6.75, 12.314], [7.755, 9.576, 24.714], [5.794, 1.041, 16.918], [4.278, 4.296, 18.5], [7.754, 4.68, 19.203], [4.256, 9.576, 24.715], [0.829, 4.661, 19.245], [6.006, 9.894, 22.895], [6.004, 1.921, 22.706], [9.506, 9.893, 22.894], [6.135, 3.497, 18.978], [6.131, 0.805, 18.98], [0.754, 9.921, 19.466], [2.504, 8.426, 24.286], [4.252, 7.136, 24.653], [2.149, 0.917, 18.967], [9.506, 3.177, 24.288], [0.963, 6.174, 16.352], [4.256, 5.761, 23.185], [7.757, 4.327, 24.716], [7.758, 7.135, 24.656], [4.257, 1.887, 24.662], [9.524, 7.32, 20.524], [2.505, 4.646, 22.897], [4.139, 3.362, 20.44], [2.309, 3.342, 18.483], [9.506, 4.641, 22.893], [6.006, 3.176, 24.289], [9.506, 8.426, 24.286], [7.729, 0.746, 21.039], [0.755, 7.135, 24.659], [4.257, 0.514, 23.19], [2.5, 7.172, 22.702], [9.62, 5.83, 19.092], [0.756, 1.886, 24.661], [5.61, 6.986, 14.935], [9.473, 2.087, 20.542], [2.449, 7.193, 20.516], [2.507, 1.924, 22.707], [2.563, 5.736, 19.13], [7.706, 9.94, 19.402], [2.505, 3.178, 24.29], [9.54, 0.634, 19.129], [0.789, 5.924, 20.997], [2.57, 2.062, 20.575], [6.007, 4.644, 22.897], [6.006, 7.17, 22.703], [5.925, 2.121, 20.518], [0.725, 3.25, 20.639], [0.762, 0.723, 21.098], [7.834, 3.26, 20.743], [7.757, 0.511, 23.188], [0.755, 5.763, 23.186], [9.477, 8.673, 18.911], [0.725, 8.435, 20.829], [7.756, 1.885, 24.657], [0.757, 0.514, 23.189], [7.83, 8.488, 20.882], [7.758, 5.761, 23.186], [9.509, 7.169, 22.704], [6.005, 8.426, 24.285], [2.507, 9.898, 22.898], [4.231, 0.897, 21.094], [4.429, 2.559, 17.393], [1.038, 8.047, 14.567], [7.706, 5.514, 17.152], [3.682, 2.334, 12.703], [6.176, 8.502, 18.957], [9.362, 3.257, 18.62], [6.62, 6.878, 11.621], [2.677, 8.688, 19.164], [5.803, 9.459, 16.061], [8.446, 7.792, 15.961], [3.711, 0.184, 17.036], [4.567, 5.521, 16.874], [2.83, 4.613, 11.863], [2.81, 9.262, 17.473], [6.306, 7.186, 17.083], [1.475, 8.57, 12.983], [0.299, 9.595, 12.31], [7.248, 2.29, 16.7], [9.318, 5.906, 15.577], [5.188, 9.202, 14.243], [7.756, 10.176, 17.334], [9.804, 1.267, 16.053], [4.539, 5.546, 15.127], [5.977, 5.931, 19.062], [8.924, 2.529, 16.987], [9.631, 3.836, 16.004], [5.085, 0.044, 11.446], [0.62, 2.745, 14.686], [0.017, 4.855, 13.703], [2.822, 1.753, 17.468], [3.064, 6.128, 12.55], [9.57, 9.662, 16.548]]}, "structure_after_r2SCAN": {"cell_angstrom": [10.5, 10.5, 30.0], "elements": "Si O Si O O O O O O Si O O O O Si Si O Si O Si O O O O Si O Si Si O O Si O O Si Si Si O O O Si O Si O O O Si Si Si Si O O O O O O O O O O O Si Si O O Si O O Si O O O O Hf O O O O O O O O O O O Hf Hf Hf O Hf O O O O O Hf Hf O O Hf O Hf O O O Hf O O O O Hf Hf O O Hf O O O O Hf Hf O O Hf Hf O O Hf O O Hf O O O Hf Hf O O O Hf O Hf O Hf O O O O O O O O Ce O O O O O O Al Ce Al O O Ce Ce O O Al O Al O O Ce O Al Al Ce", "tags": "111010101100101011100001100001100000100110101101111001101110001000011100111121222112111212221112212122221211222122212111211211122111122112212222111111111111111111111111111111111", "positions_angstrom": [[5.143, 2.918, 13.496], [0.046, 0.931, 10.345], [3.584, 9.931, 11.326], [9.895, 1.526, 6.213], [6.263, 3.421, 12.405], [2.95, 8.216, 5.49], [5.623, 1.615, 14.363], [3.954, 6.67, 8.915], [8.876, 3.628, 12.193], [0.749, 0.524, 11.756], [7.539, 0.433, 5.444], [5.524, 9.154, 5.416], [1.624, 7.133, 11.843], [8.316, 4.594, 7.856], [6.744, 10.429, 11.372], [4.426, 3.384, 8.738], [7.502, 1.262, 11.904], [7.237, 4.43, 9.073], [1.934, 2.675, 10.404], [0.412, 2.685, 6.756], [1.203, 8.597, 7.402], [1.874, 0.763, 8.38], [1.94, 2.366, 6.339], [7.232, 5.666, 10.116], [2.312, 7.339, 15.462], [10.326, 4.081, 6.191], [7.068, 9.426, 5.886], [8.041, 10.284, 8.485], [0.317, 2.795, 8.384], [5.82, 8.134, 9.964], [3.158, 3.139, 11.356], [9.375, 7.399, 7.436], [2.1, 6.208, 6.985], [9.219, 7.242, 5.818], [4.06, 9.236, 6.145], [2.875, 1.327, 7.19], [3.062, 6.39, 14.29], [3.12, 4.274, 8.41], [8.546, 5.795, 5.493], [9.362, 5.166, 12.446], [6.821, 9.244, 12.474], [1.636, 7.568, 6.212], [4.827, 4.292, 14.255], [5.764, 4.244, 8.385], [7.514, 3.116, 10.013], [7.549, 2.862, 11.61], [8.265, 1.59, 6.321], [4.458, 8.177, 9.13], [0.603, 6.757, 10.542], [4.426, 3.148, 10.337], [7.53, 10.132, 9.99], [0.289, 7.352, 5.286], [3.415, 0.221, 6.146], [9.882, 5.883, 11.077], [3.377, 8.944, 10.091], [9.588, 9.929, 8.15], [8.219, 6.09, 13.121], [3.277, 9.127, 12.768], [0.577, 1.624, 12.888], [7.849, 1.303, 7.9], [10.303, 8.498, 8.199], [2.657, 5.803, 8.459], [1.49, 5.892, 9.549], [7.112, 9.356, 7.518], [8.732, 4.411, 6.312], [4.313, 8.902, 7.696], [8.168, 8.371, 5.284], [1.053, 1.778, 9.386], [2.348, 0.434, 11.336], [0.052, 8.057, 9.755], [4.19, 2.051, 7.836], [7.878, 3.098, 5.82], [6.644, 7.817, 20.118], [1.477, 10.144, 16.92], [2.496, 2.646, 15.499], [8.254, 6.563, 20.498], [1.242, 4.968, 24.249], [3.433, 8.442, 15.891], [4.744, 4.968, 24.249], [1.243, 10.217, 24.25], [9.995, 2.559, 22.24], [4.781, 7.218, 20.634], [4.606, 6.398, 12.096], [8.244, 10.216, 24.249], [6.312, 1.514, 16.524], [4.791, 4.789, 18.098], [8.216, 5.171, 18.856], [4.745, 10.216, 24.25], [1.419, 5.345, 18.62], [6.494, 10.534, 22.43], [6.492, 2.561, 22.24], [9.995, 10.533, 22.429], [6.636, 3.966, 18.543], [6.592, 1.278, 18.569], [1.21, 10.516, 19.017], [2.993, 9.066, 23.82], [4.74, 7.776, 24.187], [2.673, 1.444, 18.48], [9.995, 3.817, 23.822], [1.49, 6.469, 16.529], [4.744, 6.402, 22.719], [8.246, 4.967, 24.25], [8.246, 7.775, 24.19], [4.745, 2.527, 24.197], [10.008, 7.875, 20.038], [2.993, 5.286, 22.431], [4.61, 3.939, 20.01], [2.83, 3.904, 17.963], [9.995, 5.281, 22.427], [6.494, 3.816, 23.823], [9.995, 9.066, 23.821], [8.2, 1.348, 20.57], [1.244, 7.775, 24.194], [4.745, 1.154, 22.724], [2.988, 7.812, 22.236], [10.052, 6.334, 18.591], [1.245, 2.526, 24.196], [5.759, 7.461, 14.409], [9.95, 2.697, 20.092], [2.938, 7.793, 20.093], [2.996, 2.564, 22.242], [3.176, 6.289, 18.752], [8.204, 10.502, 18.971], [2.994, 3.818, 23.824], [10.013, 1.158, 18.723], [1.269, 6.551, 20.463], [3.018, 2.66, 20.094], [6.495, 5.284, 22.432], [6.495, 7.81, 22.238], [6.395, 2.646, 20.093], [1.189, 3.863, 20.002], [1.267, 1.356, 20.619], [8.304, 3.879, 20.425], [8.245, 1.152, 22.722], [1.243, 6.403, 22.72], [9.942, 9.2, 18.406], [1.178, 9.047, 20.364], [8.244, 2.525, 24.192], [1.245, 1.154, 22.723], [8.322, 9.082, 20.431], [8.246, 6.401, 22.72], [9.997, 7.809, 22.238], [6.494, 9.067, 23.82], [2.995, 10.538, 22.433], [4.698, 1.482, 20.623], [4.938, 2.984, 17.026], [1.15, 8.108, 14.568], [8.068, 5.843, 16.708], [3.78, 2.39, 12.68], [6.732, 8.978, 18.444], [9.568, 3.662, 18.226], [6.564, 6.961, 11.681], [3.16, 9.243, 18.72], [6.269, 9.803, 15.791], [8.79, 8.164, 15.695], [4.135, 0.61, 16.434], [5.01, 6.005, 16.443], [2.528, 4.462, 12.043], [3.21, 9.784, 17.054], [6.722, 7.607, 16.664], [1.548, 8.564, 12.929], [0.326, 9.59, 12.342], [7.678, 2.804, 16.099], [9.731, 6.262, 15.435], [5.166, 9.711, 14.207], [8.226, 10.789, 16.874], [10.25, 1.722, 15.7], [4.827, 5.948, 14.709], [6.423, 6.426, 18.649], [9.317, 2.956, 16.603], [10.289, 4.264, 15.849], [5.064, 0.134, 11.355], [1.028, 3.137, 14.3], [0.114, 5.182, 13.479], [3.323, 2.256, 16.994], [2.97, 6.041, 12.481], [9.98, 10.104, 16.091]]}, "run_times": ["melt and quench of 2 cells with the learned potential PET-MAD, 64 runs (177 atoms): 2,208 to 4,843 s each on 4 vCPUs (AMD EPYC, Intel Xeon).", "r²SCAN relaxation, 127 runs (177 atoms): 506 to 12,526 s each on 16 vCPUs (AMD EPYC, Intel Xeon).", "HSE06 single point, 4 runs (177 atoms): 598 to 713 s each on 16 vCPUs (AMD EPYC).", "r²SCAN relaxation, with no result as it passed its time limit: 21,604 s on 16 vCPUs (AMD EPYC)."]}